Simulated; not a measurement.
{"formula": "CaV2O6", "space_group": "C2/m", "property": "point defect", "of": {"defect": "interstitial Ca"}, "method": {"name": "r²SCAN supercell at one k-point, searched from several starting structures in PBEsol, relaxed in VASP, given its energies by single points in our DFT code, corrected for its size, and set against HSE06's band edges", "program": "VASP 6.6.1 for the supercells' structures, with our DFT code for their energies, our DFT code for the band edges and the permittivity, and pydefect 0.10.1 for the correction", "known_error": "This sort of defect wasn't checked systematically, but donors' levels deeper than 0.1 eV were 0.4 eV from measured ones on average, and anion vacancies' 0.6 eV; formation energies were 0.5 eV off for Schottky and Frenkel pairs, nearly all in halides, and a like calculation of neutral oxygen vacancies was 0.8 eV off. All those tests but the oxygen vacancies' had VASP's energies for the supercells, and not our DFT code's. The cells weren't relaxed again in our DFT code, which would usually change the energies only slightly. A capture's relaxation and emission peak are more sensitive to that."}, "notes": ["Charges from +2 to 0 were calculated, in a supercell of 54 atoms whose images lie 9.5 Å apart. There, at one mean-value k-point, away from Γ, VASP relaxed five defect structures with PBEsol, and then, with r²SCAN, the best at each charge that the defect held. A relaxation stops, often at its first step in the second functional, once it is predicted to gain under 4 meV more in the first or 8 meV in the second, and that gain is counted. One that runs out of steps may have up to 50 meV left. The size correction (after Kumagai and Oba) uses a static permittivity of 7.4 to 17.5 by axis.", "Only its likeliest places were calculated, so a lower one may have been missed. Only the nearest neighbours are listed, so longer bonds may be left out. In such a compound of V, HSE06's gap may be too wide as well as too narrow, and the levels' depths err with it. The edges' error also passes into the formation energies of charged states, and of those with a shallow or localised carrier.", "The remaining notes are on the crystal's structure and ground state.", "In our tests on thirteen oxides of pentavalent V, the gap in r²SCAN was from 13% narrower than the measured one to 30% wider, and more often wider."], "caution": "Some of these results are doubtful; see the notes after them.", "structure": {"cell": {"a": 10.114, "b": 3.636, "c": 7.131, "beta": 103.5}, "sites": [["Ca", "2a", 0, 0, 0], ["V", "4i", 0.2362, 0, 0.6712], ["O", "4i", 0.0902, 0, 0.7284], ["O", "4i", 0.246, 0, 0.3964], ["O", "4i", 0.3601, 0, 0.874]], "relaxed_in": "r²SCAN", "starting_structure": "a calculated one from the Materials Project"}, "values": {"host_band_gap_eV": 4.51, "stable_charges": [2, 1, 0], "further_charges_may_be_stable": true, "transition_levels": [{"charges": "+2/+1", "above_valence_band_eV": 3.3, "below_conduction_band_eV": 1.2}, {"charges": "+1/0", "above_valence_band_eV": null, "below_conduction_band_eV": null}], "formation_energy_with_fermi_level_at_valence_band_top_eV": {"+2": -4.81, "+1": -1.51, "0": null}, "formation_energy_with_fermi_level_in_mid_gap_eV": -0.3, "growth_for_these_energies": {"favours_the_defect": "most", "chemical_potentials_from_elements_at_0_K_eV": {"Ca": -6.13}, "in_equilibrium_with": ["solid Ca₂V₂O₇ from the Materials Project", "solid V₆O₁₃ from the Materials Project"]}, "opposite_growth": {"chemical_potentials_from_elements_at_0_K_eV": {"Ca": -6.91}, "in_equilibrium_with": ["O₂ gas at 1000 K and 1 bar", "solid V₂O₅ from our own calculations"], "adds_to_formation_energy_eV": 0.78}, "unpaired_electrons": {"+2": 0, "+1": 1}, "capture_of_a_carrier": {"charge_before": 1, "captures": "hole", "zero_phonon_line_eV": 3.3, "relaxation_energy_eV": 0.43, "mean_phonon_energy_meV": 84, "huang_rhys_factor": null, "classical_barrier_to_nonradiative_capture_eV": null, "emission_peak_if_radiative_eV": 2.87, "emission_width_at_300_K_eV": 0.47}}, "ground_state": {"method": "r²SCAN", "program": "our DFT code", "energy_above_hull_meV_per_atom": 0, "magnetic_order": "none"}, "notes_on_the_results": {"notes": ["Aligned by the mean electrostatic potential, HSE06's valence-band top lies 0.72 eV below r²SCAN's, and its conduction-band bottom 0.63 eV above r²SCAN's, whose gap is 3.16 eV with the supercell's settings. Unless it is said below, a deep level stays put while those edges move, so its depth changes by that edge's shift.", "The formation energies and levels are from single points in our DFT code with r²SCAN, at the same k-point, on the structures that VASP relaxed: the perfect cell's and the defect's at charges of +2 and +1. The elements' energies are our DFT code's too, as the chemical potentials are. The structures, the spins, the orbitals that decide which states count, the band masses and the relaxation that follows a capture are VASP's. So are r²SCAN's own gap and band edges above, and the energy by which the perfect crystal traps a carrier, which therefore compares only roughly with the energies here.", "The level (+1/0) isn't given: a further electron may well be held like the one before it, but this method can't show how deeply. It isn't known whether the defect can turn negative.", "At a charge of +2, it has 8 O at 2.37 to 2.72 Å. At a charge of +1, with one unpaired electron and 78% of the atoms' spin on four V, it has 8 O at 2.36 to 2.72 Å.", "From its element at 0 K, whatever else that would form, it costs 6.13 eV less.", "At a charge of +1 the defect can capture a hole from the valence-band top, which frees 3.30 eV. The atoms then move, by 0.6 amu^½ Å in mass-weighted distance, and give 0.43 eV to phonons, so the emission peaks at 2.87 eV. Of that relaxation, 0.32 eV is the correction for the cell's size, mostly for the ions' polarisation beyond it. The motion and its forces are only those within the cell. By the forces that set off that motion, the phonons' mean energy is 84 meV. That makes the band 0.45 eV wide at half its height in the cold, and 0.47 eV at 300 K. The classical barrier to capture and the Huang–Rhys factor are too sensitive to the small forces that were left on the initial structure to be given. Any error in HSE06's gap passes into these energies. Stiff modes rule the phonons' mean energy, so a Huang–Rhys factor made from it would be a lower bound. The hole is taken from its band's edge, though by this method it first traps itself in this crystal, by 0.50 eV, which would lower the zero-phonon line by as much. In our tests in GaN, this method's emission peaks were 0.15 to 0.9 eV too low.", "These numbers aren't settled, and are only for information. With the Fermi level at the valence-band top, the formation energy came out at 2.77 eV or less at a charge of 0. A bound isn't a run's energy, but that of the next charge with a weakly bound carrier added.", "O₂ is taken as no richer than at 1000 K and 1 bar, and all else is at 0 K. With the Fermi level less than 2.40 eV above the valence-band top its energy is below zero, so it would form until it had pushed the Fermi level back.", "The remaining notes are on the crystal's structure and ground state.", "Only estimates put some other structures of this formula higher, so one may still be lower. They rest partly on stored DFT results in our DFT code's r²SCAN and our DFT code's r²SCAN+rVV10, shifted by a fit to the scale of our DFT code's r²SCAN, and partly on a structure that a learned potential relaxed, and DFT didn't."]}, "run_times": {"this_property": ["Our DFT code, r²SCAN single point, 4 runs: from 4 s (9 atoms, 100 k-points) to 71 s (55 atoms, 1 k-point, spin-polarised, charged cell) on 4 vCPUs, summing to 2.3 min.", "Our DFT code, HSE06 single point with band energies (9 atoms, 50 k-points, bands at 4 k-points): 35 s on 16 vCPUs (AMD EPYC).", "Our DFT code, r²SCAN single point with band energies (9 atoms, 162 k-points, bands at 4 k-points): 9 s on 4 vCPUs (AMD EPYC).", "Our DFT code, r²SCAN DFPT Γ-point phonons, permittivity and Born charges with their ground state (9 atoms, 100 k-points, 100-point k-mesh for the density and further k-points of its own for the field's response): 62 s on 4 vCPUs (Intel Xeon Platinum 8488C).", "pydefect, finite-size charge corrections, 7 runs: 2 to 3 s each on 4 vCPUs (AMD EPYC), summing to 15 s.", "Its runs, timed or not, include those on the perfect crystal, and any on an element, but not those behind its hull of competing phases."]}}